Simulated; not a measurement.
{"formula": "NaZnPO4", "space_group": "P2_1/c", "property": "lattice thermal conductivity", "of": {"temperature_K": 600}, "method": {"name": "the phonons' Boltzmann equation with three-phonon, four-phonon and isotope scattering, and wave-like tunnelling between branches, on forces from r²SCAN", "program": "The DFT code, phono3py 4.13 and FourPhonon 1.3, with our own scripts for the force constants", "known_error": "In our tests near 300 K, some in PBEsol, crystals that were too anharmonic for this method or had imaginary modes came out at 0.3 to 4 times the measured value."}, "notes": ["The crystal is taken as perfectly ordered, and any mixing of its elements on one kind of site, as in a solid solution, would usually lower the conductivity, and greatly if their masses differ widely.", "An element's sites are numbered in the order in which the structure lists them.", "Wavevectors q are in the reciprocal axes of the conventional cell.", "The remaining notes are on the crystal's structure and ground state.", "The gap in r²SCAN is typically 20 to 30% too narrow, by our tests."], "caution": "Some of these results are doubtful; see the notes after them.", "values": {"conductivity_W_per_m_K": null}, "structure": {"cell": {"a": 5.201, "b": 9.957, "c": 8.991, "beta": 124.95}, "sites": [["Na", "4e", 0.2007, 0.1164, 0.4841], ["Zn", "4e", 0.3019, 0.6699, 0.5068], ["P", "4e", 0.4202, 0.0983, 0.2195], ["O", "4e", 0.1126, 0.1265, 0.202], ["O", "4e", 0.3055, 0.6441, 0.087], ["O", "4e", 0.4164, 0.1745, 0.0701], ["O", "4e", 0.4724, 0.553, 0.714]], "relaxed_in": "r²SCAN", "starting_structure": "a calculated one from the Materials Project"}, "ground_state": {"method": "r²SCAN", "program": "dft", "energy_above_hull_meV_per_atom": 0, "magnetic_order": "none"}, "notes_on_the_results": {"notes": ["The conductivity isn't settled, since the calculation gives its phonons a mean width of 13.4% of their frequencies, which is too wide for the method, whose limit is 8%. That width may be the method's error, since the crystal has stiff bonds, with phonons up to 1158 cm⁻¹, and where such bonds swing, as in a molecular ion, this method can overstate four-phonon scattering. Without four-phonon scattering, whose calculated rates are unsure once they are so high, the mean width would be 5.3%. The fitted force constants give no imaginary phonon.", "The solution itself came to 1.01 W/(m K), as a mean over directions. That and the figures below may be far off, and count as no values. In our tests, crystals that were too anharmonic mostly came out at 0.4 to 0.9 times their measured conductivities, but CuI at 4 times. The force constants were fitted to the forces in 70 randomly displaced supercells, with Born charges found by perturbation theory with r²SCAN.", "By direction, the solution came to 0.93 W/(m K) along a, 1.05 along b and 1.04 along c.", "The heat capacity is 2.68 MJ/(m³ K). In displacements as large as classical thermal motion's, the cubic forces are 21% of the harmonic ones. The strongest bonds set that figure, which says little of a loosely held atom. Over all the modes, most of which carry little heat, the phonons' widths are on average 13.4% of their frequencies, and would be 5.3% without four-phonon scattering. Four-phonon collisions make 49% of the scattering of those that carry the heat.", "Half of the heat is carried by phonons below 42 cm⁻¹, and nine tenths below 163, in a spectrum that reaches 1158 and whose widest gap runs from 659 to 952. Half is carried by free paths of over 7.1 nm, in modes that hold 0.36% of the heat capacity. Half is carried by phonons that are faster than 2.5 km/s, and half by those that live longer than 2.5 ps. These medians follow whichever modes still carry the heat, so more scattering can raise them.", "By frequency, in steps of 25 cm⁻¹ from zero, the shares of the heat are 20, 43, 14, 5, 3, 3, 3, 2, 1 and 1%, with 5% above 250. By branch, counted from the lowest at each wavevector, the first 6 carry 37, 21, 16, 2, 1 and 1%, and the other 78 together 21%.", "These are the 8 modes with the largest shares of the heat on this mesh of 225 wavevectors, each with its number of equivalent wavevectors, its frequency, speed and lifetime, and their joint share: branch 1 at q = (0, 1/5, 0), ×2, 16 cm⁻¹, 2.4 km/s, 29 ps, 5.8%; branch 1 at q = (1/9, 0, 0), ×2, 22 cm⁻¹, 2.5 km/s, 19 ps, 5.4%; branch 2 at q = (0, 1/5, 0), ×2, 20 cm⁻¹, 3.0 km/s, 13 ps, 3.8%; branch 3 at q = (0, 0, 1/5), ×2, 48 cm⁻¹, 4.6 km/s, 3.9 ps, 3.6%; branch 3 at q = (0, 1/5, 0), ×2, 30 cm⁻¹, 4.4 km/s, 4.9 ps, 3.3%; branch 1 at q = (0, 1/5, 1/5), ×4, 29 cm⁻¹, 2.9 km/s, 4.9 ps, 3.0%; branch 1 at q = (1/9, 1/5, −1/5), ×4, 26 cm⁻¹, 2.6 km/s, 5.8 ps, 2.7%; branch 1 at q = (0, 0, 1/5), ×2, 25 cm⁻¹, 2.7 km/s, 7.5 ps, 2.4%. The modes nearest Γ also stand for the longer waves that the mesh misses, so their shares, and those of the lowest frequencies, depend on the mesh. The four-phonon rates are sampled at random, so the lifetime and share of a mode that is scattered mostly that way can be far off.", "It would be 71% higher without four-phonon scattering, the same with one isotope of each element, and the same by relaxation times, which treat every collision as resisting the flow. Tunnelling between modes gives 57% of it, or 0.58 W/(m K), which is left out of the shares of the heat above. Our own correction for the longest sound waves, which phono3py's mesh samples poorly, gives 8% of the conductivity. In grains of 100 nm, whose walls scatter every phonon, it is 0.96 W/(m K), or 95% as much. That includes 0.58 W/(m K) of tunnelling, which was calculated again with the walls' scattering added to the modes' widths. Of the heat in those grains, tunnelling aside, half is carried below 43 cm⁻¹ and nine tenths below 177, and the lowest three branches carry 71%. With tunnelling, the conductivity within such a grain is 0.89 W/(m K) along a, 0.97 along b and 1.00 along c. Tunnelling isn't calculated again for the mean values without four-phonon scattering and with one isotope of each element, but is held at 0.58 W/(m K).", "By the fitted force constants, the lowest optical mode at Γ is 67 cm⁻¹, moving the atoms mostly along a, with 43% of its kinetic energy on Zn, 35% on O (12% on O3 and 11% on O1) and 13% on P; and the lowest mode of the waves that double the cell, at q = (0, 1/2, 0), is 39 cm⁻¹, moving the atoms mostly along a, with 37% of its kinetic energy on Zn, 36% on O, 17% on P and 11% on Na. Under 40 cm⁻¹ the fit can be off by tens of cm⁻¹, and can hide a weak instability. A mode can be low because its atoms are heavy, so these shares needn't show which atom is held most loosely.", "At 600 K its phonons are strongly damped. Heat then also shifts their frequencies, which is left out, and can change the value by a third or more. The widths and the four-phonon share may be too high, and the conductivity too low, since the crystal has stiff bonds, with phonons up to 1158 cm⁻¹, and where such bonds swing, as in a molecular ion, this method can overstate four-phonon scattering.", "A separate calculation of its harmonic spectrum, by frozen waves, found no imaginary mode at its own wavevectors."]}, "run_times": {"this_property": ["Drawing of randomly displaced supercells: 2 s on 4 vCPUs (AMD EPYC).", "r²SCAN single point, 74 runs: from 6 s (84 atoms, 3 k-points) to 28 s (140 atoms, 6 k-points) on 16 vCPUs (AMD EPYC), summing to 17 min.", "r²SCAN DFPT permittivity and Born charges with their ground state (28 atoms, 24 k-points, further k-points of its own for the field's response): 23 s on 16 vCPUs (AMD EPYC).", "phono3py and FourPhonon, phonon Boltzmann transport with three-phonon scattering and randomly sampled four-phonon processes, after a fit of force constants to given forces (28 atoms, 225 three-phonon q-points): 10 min on 16 vCPUs (AMD EPYC).", "Together these used 7.4 vCPU-hours."]}}